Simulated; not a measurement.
{"formula": "MgV2O6", "space_group": "C2/m", "property": "electronic permittivity and Born charges", "method": {"name": "HSE06 perturbation theory, with the ions held, on the structure from r²SCAN", "program": "dft", "known_error": "In our tests of HSE06 on 19 crystals without moments, the electronic permittivity was typically 2% from the measured one, and at worst 35% too low."}, "notes": ["The indices and the reflectance, at normal incidence, hold well below the gap and above the vibrations, and the polarisability is by Clausius and Mossotti's relation. A single permittivity is a mean over directions, and the single index and the reflectance follow from the mean electronic permittivity. The principal indices are listed lowest first, and the birefringence is their spread.", "Tensors have x along a and y in the plane of a and b, and a Born tensor is that of the atom at its site's listed position, with a row for each direction of the field. An element's sites are numbered in the structure's order.", "The structure's stability wasn't tested in HSE06.", "The remaining notes are on the crystal's structure and ground state.", "A real form can lie above another if it is made at high pressure or temperature. DFT can also misrank two forms, as r²SCAN puts rutile above anatase, and hcp Co above bcc.", "In our tests on thirteen oxides of pentavalent V, the gap in r²SCAN was from 13% narrower than the measured one to 30% wider, and more often wider."], "caution": "The crystal's structure or ground state is in some doubt; see the notes after the results.", "values": {"electronic_permittivity": 4.32, "refractive_index": 2.08, "principal_refractive_indices": [1.919, 2.081, 2.223], "birefringence": 0.304, "reflectance_below_the_gap": 0.123, "electronic_polarisability_Å3_per_formula_unit": 12.7, "electronic_permittivity_tensor": [[4.33, 0, 0.06], [0, 4.94, 0], [0.06, 0, 3.69]], "born_charges_e": [{"site": "Mg", "mean": 2.67, "tensor": [[2.98, 0, -0.68], [0, 2.14, 0], [0.59, 0, 2.88]]}, {"site": "V", "mean": 4.87, "tensor": [[4.8, 0, 0.56], [0, 6.4, 0], [0.07, 0, 3.42]]}, {"site": "O1", "mean": -1.78, "tensor": [[-3.25, 0, 0.42], [0, -0.92, 0], [0.28, 0, -1.15]]}, {"site": "O2", "mean": -2.63, "tensor": [[-1.28, 0, 0.43], [0, -5.36, 0], [0.58, 0, -1.24]]}, {"site": "O3", "mean": -1.8, "tensor": [[-1.77, 0, -1.07], [0, -1.18, 0], [-1.22, 0, -2.47]]}]}, "structure": {"cell": {"a": 9.326, "b": 3.44, "c": 6.784, "beta": 111.57}, "sites": [["Mg", "2a", 0, 0, 0], ["V", "4i", 0.1952, 0, 0.6596], ["O", "4i", 0.0417, 0, 0.7267], ["O", "4i", 0.3085, 0, 0.4364], ["O", "4i", 0.3489, 0, 0.8854]], "relaxed_in": "r²SCAN", "starting_structure": "a measured one from the Crystallography Open Database"}, "ground_state": {"method": "r²SCAN", "program": "dft", "energy_above_hull_meV_per_atom": 13, "magnetic_order": "none"}, "notes_on_the_results": {"notes": ["The remaining notes are on the crystal's structure and ground state.", "The crystal lies 13 meV per atom above another structure of this formula, one built by analogy with a form of NiV₂O₆, in space group C2/c."]}, "run_times": {"this_property": ["HSE06 single point (9 atoms, 30 k-points): 15 s on 16 vCPUs (AMD EPYC).", "HSE06 DFPT permittivity and Born charges with their ground state (9 atoms, 30 k-points, 48-point k-mesh for the field's response in a reduced basis, 4×4×4 k-mesh for the exact exchange in that response): 59 min on 32 vCPUs (Intel Xeon).", "Together these used 31 vCPU-hours."]}}